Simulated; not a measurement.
{"formula": "Ba3Te4O11", "space_group": "P-1", "property": "Seebeck coefficient against doping and temperature", "of": {"carriers": "holes"}, "method": {"name": "Boltzmann equation at a constant relaxation time, on r²SCAN's bands with spin–orbit coupling", "program": "The DFT code and BoltzTraP2 26.3.1", "known_error": "In our only tests with gaps over 1 eV in r²SCAN, on three oxides and TiCoSb, whose gaps reach 2.2 eV, it fell short of all 14 measured coefficients, typically by a third. Our checks add no k-points between the lines that a note describes, so a value can occasionally be off by several times what they show, above all where many bands cross near an edge, as in a supercell."}, "notes": ["Each mass is that of one parabolic band with as many holes and the same conductivity or Seebeck coefficient.", "The values without an axis are for grains of all orientations side by side. In so low a symmetry the axes are the conductivity's principal ones, which are found anew at each doping and temperature.", "While one sign of carrier conducts, the coefficient depends on how the relaxation time changes with energy, and not on its length. The second set of values has scattering in proportion to the density of states, which in doped crystals missed measurements by more, nearly always falling short, and sometimes had the wrong sign.", "The highest power factor is sought among the dopings of 10¹⁷ to 10²¹ per cm³ that give the coefficient the carriers' own sign, and leave the Fermi level within 0.5 eV of the gap.", "Doping only moves the Fermi level in the static crystal's bands, which is crude at 10²¹ per cm³. Phonon drag and polarons are left out, and whether the crystal can be so doped or so heated isn't calculated.", "The remaining notes are on the crystal's structure and ground state.", "The gap in r²SCAN is typically 20 to 30% too narrow, by our tests."], "caution": "Some of these results are doubtful; see the notes after them.", "values": {"net_doping_per_cm3": [1e+18, 1e+19, 1e+20, 1e+21], "seebeck_coefficient_microvolt_per_K": {"300 K": [721, 522, 323, 121], "600 K": [756, 558, 359, 154], "900 K": [770, 571, 372, 167]}, "seebeck_coefficient_with_scattering_by_density_of_states_microvolt_per_K": {"300 K": [729, 531, 334, 147], "600 K": [772, 574, 375, 172], "900 K": [786, 588, 388, 184]}, "seebeck_coefficient_by_axis_microvolt_per_K": {"best conducting": {"300 K": [730, 532, 333, 136], "600 K": [768, 570, 371, 167], "900 K": [776, 578, 379, 172]}, "second": {"300 K": [714, 515, 316, 106], "600 K": [740, 541, 342, 134], "900 K": [753, 555, 355, 148]}, "third": {"300 K": [700, 502, 302, 89], "600 K": [731, 532, 333, 127], "900 K": [765, 567, 368, 170]}}, "conductivity_over_relaxation_time_1e18_per_ohm_m_s": {"300 K": [0.0027, 0.027, 0.27, 2.1], "600 K": [0.0018, 0.018, 0.18, 1.6], "900 K": [0.0014, 0.014, 0.14, 1.2]}, "conductivity_over_relaxation_time_by_axis_1e18_per_ohm_m_s": {"best conducting": {"300 K": [0.0046, 0.046, 0.45, 3.8], "600 K": [0.0034, 0.034, 0.34, 3.1], "900 K": [0.0027, 0.027, 0.27, 2.5]}, "second": {"300 K": [0.002, 0.02, 0.2, 1.6], "600 K": [0.0012, 0.012, 0.12, 1.0], "900 K": [0.00087, 0.0087, 0.086, 0.73]}, "third": {"300 K": [0.0015, 0.015, 0.14, 1.1], "600 K": [0.00081, 0.008, 0.079, 0.63], "900 K": [0.00058, 0.0058, 0.057, 0.48]}}, "fermi_level_below_the_valence_band_top_eV": {"300 K": [-0.17, -0.12, -0.05, 0.02], "600 K": [-0.39, -0.27, -0.15, -0.01], "900 K": [-0.61, -0.43, -0.25, -0.05]}, "conductivity_mass_in_electron_masses": {"300 K": [10, 10, 11, 13], "600 K": [16, 16, 16, 18], "900 K": [20, 20, 20, 23]}, "seebeck_mass_in_electron_masses": {"300 K": [5.8, 5.8, 5.7, 4.6], "600 K": [3.8, 3.8, 3.8, 3.2], "900 K": [2.8, 2.8, 2.8, 2.4]}, "highest_power_factor_over_relaxation_time_1e10_W_per_m_K2_s": {"300 K": 4.1, "600 K": 4.0, "900 K": 3.6}, "doping_at_that_power_factor_per_cm3": {"300 K": 4e+20, "600 K": 6e+20, "900 K": 7e+20}, "seebeck_coefficient_at_that_power_factor_microvolt_per_K": {"300 K": 196, "600 K": 197, "900 K": 199}, "gap_of_these_bands_eV": 3.66}, "structure": {"cell": {"a": 7.948, "b": 9.518, "c": 10.079, "alpha": 97.93, "beta": 110.9, "gamma": 103.06}, "sites": [["Ba", "2i", 0.1416, 0.4089, 0.1767], ["Ba", "2i", 0.2839, 0.5432, 0.6269], ["Ba", "2i", 0.3097, 0.015, 0.1131], ["Te", "2i", 0.0497, 0.7596, 0.2829], ["Te", "2i", 0.0776, 0.8773, 0.7029], ["Te", "2i", 0.4391, 0.1935, 0.5387], ["Te", "2i", 0.4716, 0.3078, 0.943], ["O", "2i", 0.0039, 0.0573, 0.1535], ["O", "2i", 0.0581, 0.6771, 0.1082], ["O", "2i", 0.0657, 0.602, 0.3721], ["O", "2i", 0.1474, 0.2787, 0.4129], ["O", "2i", 0.2097, 0.7601, 0.8051], ["O", "2i", 0.264, 0.3518, 0.8104], ["O", "2i", 0.334, 0.8658, 0.3606], ["O", "2i", 0.4, 0.3156, 0.1], ["O", "2i", 0.405, 0.1023, 0.8787], ["O", "2i", 0.4612, 0.6075, 0.3608], ["O", "2i", 0.4817, 0.2069, 0.372]], "relaxed_in": "r²SCAN", "starting_structure": "a measured one from the Crystallography Open Database"}, "ground_state": {"method": "r²SCAN", "program": "dft", "energy_above_hull_meV_per_atom": 0, "magnetic_order": "none"}, "notes_on_the_results": {"notes": ["The holes are so heavy that they may hop rather than move in bands, which the calculation assumes.", "The bands have a gap of 3.66 eV, against a gap of 3.68 eV without spin–orbit coupling.", "Within 0.3 eV of their top, the valence bands have maxima at a point near k = (0.22, −0.44, 0.33) (2 valleys), at the zone-boundary point k = (0, 0.5, −0.5) (one valley, 0.07 eV lower) and at the zone-boundary point k = (0.5, −0.5, 0) (one valley, 0.27 eV lower). Here k is in the reciprocal axes of the conventional cell. Valleys with a barrier of under 15 meV between them count as one. Where two bands cross, the interpolation can make the crossing look like a valley.", "The sums count the calculated bands' states within 1.2 eV of the band edges, with BoltzTraP2's limit on the Fermi function's argument (fd._FD_XMAX) set to 60. For the second set, our script finds the mean squared velocity at each energy in bins of 0.005 meV, on up to eight randomly shifted k-meshes.", "BoltzTraP2 interpolated the bands from 1,186 k-points that symmetry leaves distinct, and misses further points near the edges by about 1 meV. The crystal's lattice planes lie up to 9.1 Å apart, so each k-point near a band edge was put on a line of 16 across the zone, at right angles to those planes. As a check, the sums were repeated with lines of half as many, and with a Fourier series that is smoother from one line to the next, each time with other random shifts. That changes the given tables of Seebeck coefficients and conductivities by 2% or less, with a coefficient's size taken as at least 86 μV/K and at most 500."]}, "run_times": {"this_property": ["r²SCAN+SOC single point with band energies, 2 runs (36 atoms, 18 k-points): 2.5 min (bands at 37 k-points) and 3.9 min (bands at 86 k-points) on 16 vCPUs (Intel Xeon).", "r²SCAN+SOC single point with band energies, 9 runs (36 atoms, 18 k-points): from 3.2 min to 11 min (both of those: bands at 123 k-points) on 16 vCPUs (Intel Xeon), summing to 51 min.", "BoltzTraP2, band interpolation and Boltzmann transport, 3 runs (36 atoms, 28 bands): from 23 s (594 irreducible k-points) to 34 s (1,186 irreducible k-points) on 4 vCPUs (AMD EPYC), summing to 83 s.", "BoltzTraP2, band interpolation and search for valleys (36 atoms, 28 bands, 87 irreducible k-points): 3 s on 4 vCPUs (AMD EPYC).", "Together these used 16 vCPU-hours."]}}